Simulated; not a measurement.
{"subject": "Diffusion of one Pb adatom on TiN(111), with a full layer of NH in the places of the next N", "series": ["Adatoms on TiN(111), with a full layer of NH in the places of the next N, in which the adatom changes"], "substrate": "The cell has Ti₄₈H₁₂N₄₈O₁₂ and one adatom, in 10.35 × 10.35 Å at 120°, and is 25.9 Å high. The slab was cut from the bulk crystal, with 7 atomic layers, of which 4 are Ti. The lowest 3 are held at the bulk's places. A held layer of O covers its back. Its lattice constants are r²SCAN+rVV10's. The full, ordered layer is an idealised ending. The clean slab was relaxed in each semilocal method, also from one random shake, which found nothing lower by over 0.02 eV.", "method": {"r²SCAN+rVV10": "Plane-wave PAW in the DFT code, with a cutoff of 570 eV (the middle of a smooth one), 3 × 3 k-points centred on Γ, Gaussian smearing of 0.15 eV extrapolated to zero, and a dipole correction. Spin is collinear, with a free moment. Each site and saddle is converged to 0.03 eV/Å on DFT's own forces, and each saddle's DFT curvature along its path is negative or nearly zero, unless a doubt says otherwise. Forces had an SCF tolerance of 1e-6 eV an atom, which is looser than the default. Each energy had the default, and the program's search for lower electronic states.", "rev-vdW-DF2": "Converged in the same way in the same cell, with a cutoff of 510 eV. Its points began at r²SCAN+rVV10's, and it had no search of its own for other sites or paths.", "RPBE": "Converged in the same way in the same cell, with a cutoff of 510 eV. Its points began at r²SCAN+rVV10's, and it had no search of its own for other sites or paths.", "search": "The learned potential PET-MAD-S v1.6.0, corrected to this case's 22 r²SCAN+rVV10 points, proposed the structures. From 6 unlike places it found 3 sites and traced 4 paths between sites. Exchange with the surface's atoms isn't covered. Every energy here is DFT's, but which sites a saddle joins, and the stability of each point in other directions, rest on that corrected potential. Two uncorrected potentials also relaxed starts on and between the surface's caps. DFT tried 2 proposals of theirs, which gave no site under the lowest until then.", "left_out": "The energies have no zero-point or thermal part, and no spin–orbit coupling. The cell is neutral, and the surface has no defects but those named."}, "known_errors": ["Against 87 measured barriers on flat faces, mostly of metals, r²SCAN+rVV10's median error is 26% (0.08 eV), more often too high than too low, which misses our mark of 20%. Between cases that share an adatom or a substrate and differ by over 0.1 eV, it has the right order in 169 of 186 pairs, with a mean error of 47% of the mean difference. The measurements have errors too, and those of different laboratories sometimes differ severalfold. Only 9 of them aren't on metals (Ge(001), Si(001), TiO2(110), graphene), and there the median error is 31% (0.09 eV), or 26% in PBEsol.", "Against 26 measured adsorption energies of metal atoms, nearly all on metals, r²SCAN+rVV10's median error is 26% (0.53 eV; always guessing the measured median gives 15%), and it binds too strongly in 21. That misses our mark of 10%.", "A harder search from other starts, begun on another potential, was made for 19 random cases of this sort (4 slower ones, on the less symmetric faces above all, had not ended, and may do worse). It changed 1 of 18 barriers by over 0.03 eV (+0.12 eV), and 3 more had a value in only one of the searches. Rearranged structures are only met by chance, and it met one over 0.1 eV below the usual search's lowest in 4 of those cases. In one its lowest site was 0.1 eV (3%) lower.", "Thicker or wider slabs of this sort weren't tried with an adatom."], "meanings": "An adsorption energy is from the clean slab and the free atom, and is negative where the atom binds. A barrier for hopping is the highest saddle on the lowest route that was found from the adatom's lowest site to a copy of it, less that site's energy. A structure counts as rearranged, and not as a site, if an atom of the slab has left its place, or if the adatom lies over 2 Å below where it would touch the slab from above (by covalent radii). Hydrogen isn't counted in that height, and at a site the hydrogens may have turned, and one may have left its atom, by up to 4.2 Å.", "doubts": ["Some of these results are doubtful; see the notes after them."], "energies_eV": {"barrier for hopping, in the easiest direction": {"r²SCAN+rVV10": 0.396, "rev-vdW-DF2": 0.34, "RPBE": 0.325}, "adsorption energy": {"r²SCAN+rVV10": -1.692, "rev-vdW-DF2": -1.893, "RPBE": -1.029}, "adsorption energy in a structure with a surface bond to H opened": {"r²SCAN+rVV10": -1.444, "rev-vdW-DF2": -1.533, "RPBE": -0.842}}, "agreement_between_methods": ["The barrier for hopping spans 0.071 eV among these 3 methods, or 20% of their mean size.", "The adsorption energy spans 0.864 eV among these 3 methods, or 56% of their mean size.", "The adsorption energy in a structure with a surface bond to H opened spans 0.691 eV among these 3 methods, or 54% of their mean size.", "They agree on the sign of each energy that more than one of them gives."], "rates_per_second": {"about": "At 25, 100, 250 and 400 °C, for crossing one copy of that saddle from the site that its barrier counts from, by transition-state theory with no tunnelling or recrossing. Every method takes r²SCAN+rVV10's prefactors, which treat the adatom alone, on a held slab, as a quantum harmonic oscillator. The prefactors haven't been checked against measurements, and an error of 0.1 eV in a barrier changes a rate 49-fold at 25 °C and 5.6-fold at 400 °C.", "hopping, in the easiest direction": {"prefactor": "4.3e12, 4.2e12, 4.2e12, 4.2e12 (from vibrations of 2.9, 2.9 and 4.4 THz at the site, and 2.9 and 3.0 THz across the saddle)", "r²SCAN+rVV10": "8.7e5, 1.9e7, 6.5e8, 4.6e9", "rev-vdW-DF2": "7.7e6, 1.1e8, 2.2e9, 1.2e10", "RPBE": "1.4e7, 1.7e8, 3.1e9, 1.6e10", "fastest_over_slowest": "16, 9.1, 4.8, 3.4"}}, "routes_in_r²SCAN+rVV10": {"barrier for hopping, in the easiest direction": "Routes of this height span the whole plane. On the corrected potential one of them has 4 moves, of 1.0, 0.8, 0.8 and 1.0 Å, and advances by (0.0, -3.0) Å."}, "sites_and_saddles_in_r²SCAN+rVV10": {"lowest site": {"nearest_neighbours_A": "1 N at 2.27, 2 N at 2.28, 3 H at 2.59, 3 Ti at 3.25", "height_over_the_clean_slab's_outermost_atom_A": 0.63, "most_displaced_atom_of_the_slab": "H, by 0.76 Å", "adatom's_Bader_charge_e": 1.05, "adatom's_Hirshfeld_moment_muB": 0.0, "change_in_the_work_function_eV": -0.33, "atoms_around_the_adatom_A": "Pb 0.00 0.00 0.00; N 0.85 1.47 -1.52; N 0.85 -1.47 -1.52; N -1.70 0.00 -1.52; H 1.23 2.13 -0.83; H 1.23 -2.13 -0.83; H -2.45 0.00 -0.83; Ti 1.77 0.00 -2.73; Ti -0.88 1.53 -2.73; Ti -0.88 -1.53 -2.73; H -1.75 -3.02 -0.61; H 3.49 0.00 -0.61; H -1.75 3.03 -0.61; N 3.46 0.00 -1.63; N -1.73 3.00 -1.63; N -1.73 -3.00 -1.63; N 0.00 0.00 -3.91"}, "saddle of the hop": {"energy_over_the_lowest_site_eV": 0.396, "nearest_neighbours_A": "1 N at 2.26, 1 N at 2.27, 2 H at 2.55, 1 H at 2.77, 1 N at 2.92, 1 H at 3.04, 1 Ti at 3.15, 1 N at 3.41, 2 Ti at 3.58", "height_over_the_clean_slab's_outermost_atom_A": 0.81, "most_displaced_atom_of_the_slab": "H, by 0.83 Å", "adatom's_Bader_charge_e": 0.79, "adatom's_Hirshfeld_moment_muB": 0.35, "cell's_moment_muB": 0.49, "change_in_the_work_function_eV": 0.03, "adatom's_rough_share_of_the_motion_along_the_path": 0.67, "atoms_around_the_adatom_A": "Pb 0.00 0.00 0.00; N 0.26 -1.48 -1.70; N 0.26 1.48 -1.70; H 0.42 -2.27 -1.07; H 0.42 2.28 -1.07; H -2.63 0.00 -0.84; N -2.30 0.00 -1.80; H 2.94 0.00 -0.79; Ti 1.20 0.00 -2.91; N 2.89 0.00 -1.81; Ti -1.46 -1.49 -2.91; Ti -1.46 1.49 -2.91; H -2.31 -2.98 -0.80; H -2.31 2.98 -0.80; N -0.57 0.00 -4.10; N -2.30 -2.99 -1.82; N -2.30 2.99 -1.82"}, "other site 1": {"energy_over_the_lowest_site_eV": 0.357, "nearest_neighbours_A": "2 N at 2.31, 2 H at 2.57, 1 H at 2.80, 1 H at 2.82, 1 Ti at 3.12", "height_over_the_clean_slab's_outermost_atom_A": 0.91, "most_displaced_atom_of_the_slab": "H, by 0.84 Å", "adatom's_Bader_charge_e": 0.64, "adatom's_Hirshfeld_moment_muB": 0.53, "cell's_moment_muB": 0.7, "change_in_the_work_function_eV": 0.22, "atoms_around_the_adatom_A": "Pb 0.00 0.00 0.00; N -0.06 -1.47 -1.78; N -0.06 1.47 -1.78; H 0.00 -2.29 -1.17; H 0.00 2.29 -1.17; H -2.65 0.00 -0.91; H 2.67 0.00 -0.89; Ti 0.88 0.00 -2.99; N 2.59 0.00 -1.91; N -2.62 0.00 -1.93; Ti -1.76 1.49 -3.01; Ti -1.76 -1.49 -3.01; H 2.57 -2.97 -0.90; H 2.57 2.97 -0.90; H -2.61 2.95 -0.90; H -2.61 -2.95 -0.90"}, "structure with a surface bond to H opened": {"found": "Apart from the search, by a relaxation that began with the atom inside such a bond. Here one N–H bond has gone from 1.01 to 2.99 Å, with that H 1.89 Å from the adatom. Any other method relaxed this structure.", "nearest_neighbours_A": "1 H at 1.89, 1 N at 2.20, 1 H at 3.13, 1 H at 3.16, 2 H at 3.25, 1 H at 3.27, 1 H at 3.31, 1 N at 3.57, 1 Ti at 3.57, 1 N at 3.59, 1 Ti at 3.60", "height_over_the_clean_slab's_outermost_atom_A": 1.15, "most_displaced_atom_of_the_slab": "H, by 2.22 Å, with its neighbours 1 Pb at 1.89 Å", "adatom's_Hirshfeld_moment_muB": 0.27, "atoms_around_the_adatom_A": "Pb 0.00 0.00 0.00; H 1.00 1.58 0.27; N 0.12 0.15 -2.20; H -2.54 -1.41 -1.15; H 0.10 -2.94 -1.15; H -2.54 1.68 -1.14; H 0.17 3.03 -1.16; H 2.59 1.63 -1.16; H 2.78 -1.39 -1.14; N -2.48 -1.37 -2.16; Ti -1.59 0.13 -3.20; N 0.11 -2.87 -2.16; Ti 0.96 -1.35 -3.19; N -2.48 1.63 -2.16; N 2.71 -1.36 -2.16; Ti 0.96 1.61 -3.24; N 0.12 3.12 -2.18; N 2.70 1.63 -2.18"}}, "clean_surface": {"work_function_eV": {"r²SCAN+rVV10": 2.51, "rev-vdW-DF2": 2.86, "RPBE": 2.53}, "top_layer's_d_band_centre_from_the_Fermi_level_eV": {"r²SCAN+rVV10": {"Ti": 1.07}}}, "free_atom": {"moment_muB": {"r²SCAN+rVV10": 2.0, "rev-vdW-DF2": 2.0, "RPBE": 2.0}, "has_fractional_occupations_in": ["rev-vdW-DF2"]}, "notes_on_the_results": {"doubts": ["The search's lowest site opens no bond of the surface's caps. A separate start, with the atom inside one of the surface's bonds to H, ended with one N–H bond open, 0.25 eV higher in r²SCAN+rVV10. That is only a local minimum, and other such structures, which can be far lower, weren't sought."]}, "run_times": ["r²SCAN+rVV10 relaxation of a clean slab (120 atoms): 717 s on 16 vCPUs (AMD EPYC).", "search for sites and paths on the learned potential PET-MAD-S v1.6.0 (121 atoms): 268 s on 8 vCPUs (AMD EPYC).", "r²SCAN+rVV10 single points that steer the search in the DFT code, 4 runs (121 atoms): 16 to 23 s each on one H100.", "search for sites and paths on the learned potential PET-MAD-S v1.6.0, corrected to the DFT points so far, 4 runs (121 atoms): 192 to 282 s each on 8 vCPUs (AMD EPYC, Intel Xeon).", "r²SCAN+rVV10 points that settle a minimum, and its search for lower states, in the DFT code, 5 runs (121 atoms): 52 to 112 s each on one H100.", "r²SCAN+rVV10 points that settle a saddle, and its search for lower states, in the DFT code, 2 runs (121 atoms): 107 to 211 s each on one H100.", "search for sites between the caps, on the learned potential PET-MAD-S v1.6.0 (121 atoms): 87 s on 16 vCPUs (AMD EPYC).", "search for sites between the caps, on the learned potential PET-OMAD-S v1.0.0 (121 atoms): 71 s on 16 vCPUs (AMD EPYC).", "r²SCAN+rVV10 single point of a clean slab, with the search for lower states, in the DFT code (120 atoms): 526 s on 16 vCPUs (AMD EPYC).", "r²SCAN+rVV10 states of a free atom in the DFT code (1 atoms): 298 s on 8 vCPUs (AMD EPYC).", "rev-vdW-DF2 relaxation of a clean slab, 2 runs (120 atoms): 29 to 290 s each on 16 vCPUs (AMD EPYC).", "rev-vdW-DF2 points that settle a minimum, and its search for lower states, in the DFT code, 2 runs (121 atoms): 39 to 41 s each on one H100.", "RPBE relaxation of a clean slab, 2 runs (120 atoms): 26 to 281 s each on 16 vCPUs (AMD EPYC).", "RPBE points that settle a minimum, and its search for lower states, in the DFT code, 2 runs (121 atoms): 37 s each on one H100.", "r²SCAN+rVV10 single points for the adatom's vibrations in the DFT code, 2 runs (121 atoms): 27 to 92 s each on one H100.", "rev-vdW-DF2 single point of a clean slab, with the search for lower states, in the DFT code (120 atoms): 359 s on 16 vCPUs (AMD EPYC).", "rev-vdW-DF2 states of a free atom in the DFT code (1 atoms): 73 s on 8 vCPUs (AMD EPYC).", "rev-vdW-DF2 points that settle a saddle, and its search for lower states, in the DFT code, 2 runs (121 atoms): 56 to 76 s each on one H100.", "RPBE single point of a clean slab, with the search for lower states, in the DFT code (120 atoms): 257 s on 16 vCPUs (AMD EPYC).", "RPBE states of a free atom in the DFT code (1 atoms): 71 s on 8 vCPUs (AMD EPYC).", "RPBE points that settle a saddle, and its search for lower states, in the DFT code, 2 runs (121 atoms): 56 to 135 s each on one H100."]}